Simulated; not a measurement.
{"formula": "NiGaV3Se8", "space_group": "R3m", "property": "effective masses", "method": {"name": "r²SCAN without spin–orbit coupling or phonons, as the bare bands' conductivity masses, averaged over each edge's carriers at 300 K", "program": "The DFT code and BoltzTraP2 26.3.1", "known_error": "Our tests don't cover masses that fail their checks, or that are from a gap under 0.1 eV."}, "notes": ["Carrier masses, by BoltzTraP2 on the DFT code's bands in r²SCAN without spin–orbit coupling, whose gap is 0.07 eV. They are averaged over the carriers in all of a band edge's valleys at 300 K, with one relaxation time. The figures in these notes are only a guide, and aren't given as values.", "The remaining notes are on the crystal's structure and ground state.", "r²SCAN's large moments can open a gap in a chalcogenide or pnictide of Fe, Co or Ni that is really a metal, as FeSe is, though a real gap may also be over twice as wide.", "r²SCAN can choose the wrong magnetic order, or give one to a crystal that really has none."], "caution": "Some of these results are doubtful; see the notes after them.", "values": {"electron_mass_mₑ": null, "hole_mass_mₑ": null}, "structure": {"cell": {"a": 7.232, "c": 17.883}, "sites": [["Ni", "3a", 0, 0, 0], ["Ga", "3a", 0, 0, 0.3799], ["V", "9b", 0.1434, 0.8566, 0.8439], ["Se", "3a", 0, 0, 0.2439], ["Se", "3a", 0, 0, 0.7518], ["Se", "9b", 0.1521, 0.8479, 0.0923], ["Se", "9b", 0.1671, 0.8329, 0.5908]], "relaxed_in": "r²SCAN", "starting_structure": "a calculated one, made by putting other elements into a structure from the Materials Project or the Crystallography Open Database and relaxing it with the learned potential PET-OMat"}, "ground_state": {"method": "r²SCAN", "program": "dft", "energy_above_hull_meV_per_atom": 5, "magnetic_order": "antiferromagnetic", "kind_of_order_is_decided_in_this_method": false}, "notes_on_the_results": {"notes": ["Electrons: 6.51 mₑ in the ab plane and 16.5 along c, with a harmonic mean of 8.16. Their density-of-states mass, with all bands and valleys, is 9.95 mₑ. At the edge's own wavevector, the next band of its spin lies 0.07 eV higher. Among the states within 0.1 eV of the edge, that vertical distance falls to zero.", "Holes: 0.96 mₑ in the ab plane and 1.33 along c, with a harmonic mean of 1.06. Their density-of-states mass, with all bands and valleys, is 0.78 mₑ. At the edge's own wavevector, the next band of its spin lies 0.61 eV lower. Among the states within 0.1 eV of the edge, that vertical distance falls to about 0.49 eV.", "The magnetic cell is twice as large as the crystal's primitive cell. That folds the bands, so the next band can be the same one, brought from another wavevector.", "With a gap under 0.1 eV the masses are unsure, since a slight error in the levels could close it, or change a light mass greatly.", "The remaining notes are on the crystal's structure and ground state.", "The magnetic order is undecided, since the lowest states are too close to rank with confidence.", "The Ni ions lie on a symmetry axis and, by a rough count from the net moment, may have their d level partly filled, and no run started from a Jahn–Teller distortion that alternates from ion to ion. So r²SCAN could have missed a gap that needs such a distortion, or an order of the orbitals or charges."]}, "run_times": {"this_property": ["r²SCAN single point with band energies, 5 runs (26 atoms, 200 k-points, spin-polarised): from 57 s (bands at 16 k-points) to 7.2 min (bands at 320 k-points) on 16 vCPUs (AMD EPYC), summing to 21 min.", "BoltzTraP2, band interpolation and Boltzmann transport (26 atoms, 10 bands, 144 irreducible k-points): 5 s on 4 vCPUs (AMD EPYC).", "Together these used 5.5 vCPU-hours."]}}